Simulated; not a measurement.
{"formula": "K3Mo10O30", "space_group": "C2/m", "property": "sound speeds, the Debye temperature, and rough estimates of the thermal conductivity", "method": {"name": "Christoffel's equation for sound, starting from the crystal as relaxed in r²SCAN+D3", "program": "dft", "run_in": "r²SCAN+D3", "by_quantity": ["Debye temperature, longitudinal speed of sound, transverse speed of sound: r²SCAN+D3, from the elastic constants"], "in_general": "The elastic constants, from strained cells in the ground state's own method, give the speeds and the Debye temperature. Cahill's model gives the conductivity of a glass, and Slack's formula a rough one for the crystal, with no scattering calculated and the anharmonicity guessed from Poisson's ratio. In our test on 51 measured crystals, with r²SCAN's elastic constants, Slack's was typically off by a factor of 2.6, either way. The ground state's own program gives the stresses. Our own scripts fit the elastic constants to them, and apply the published formulas."}, "caution": "Some of these results are doubtful; see the notes after them.", "structure": {"cell": {"a": 18.203, "b": 7.521, "c": 9.879, "beta": 117.92}, "sites": [["K", "2a", 0, 0, 0], ["K", "4i", 0.3146, 0, 0.7817], ["Mo", "4i", 0.2728, 0, 0.3267], ["Mo", "8j", 0.0802, 0.2449, 0.4551], ["Mo", "8j", 0.1375, 0.2507, 0.8472], ["O", "4e", 0.25, 0.25, 0], ["O", "4i", 0.0805, 0, 0.488], ["O", "4i", 0.1412, 0, 0.831], ["O", "4i", 0.1803, 0, 0.1639], ["O", "4i", 0.2489, 0, 0.4745], ["O", "4i", 0.3448, 0, 0.1881], ["O", "4i", 0.4124, 0, 0.5099], ["O", "8j", 0.0374, 0.2533, 0.6472], ["O", "8j", 0.0877, 0.2814, 0.9525], ["O", "8j", 0.1013, 0.2457, 0.306], ["O", "8j", 0.1859, 0.2581, 0.6592]], "relaxed_in": "r²SCAN+D3", "starting_structure": "a measured one from the Crystallography Open Database"}, "values": {"longitudinal_sound_speed_of_a_polycrystal_in_km/s": 5.0, "shear_sound_speed_of_a_polycrystal_in_km/s": 2.99, "Debye_mean_of_the_sound_speeds_in_km/s": 3.04, "highest_sound_speed_in_any_direction_in_km/s": 7.93, "lowest_sound_speed_in_any_direction_in_km/s": 2.15, "acoustic_impedance_of_a_polycrystal_in_MRayl": 21.6, "Debye_temperature_from_the_elastic_constants_in_K": 377, "least_lattice_thermal_conductivity_at_300_K_by_Cahill's_model_in_W/(m_K)": 0.95, "lattice_thermal_conductivity_at_300_K_by_Slack's_formula_in_W/(m_K)": null}, "notes_on_the_results": {"notes": ["Sound, from the elastic constants by the DFT code's r²SCAN+D3: in a polycrystal 5.00 km/s lengthwise and 2.99 in shear, from a bulk modulus of 56.7 GPa, a shear modulus of 38.7 GPa and a density of 4.33 g/cm³. Its acoustic impedance is 21.6 MRayl.", "The three waves' speeds in km/s are 3.91, 2.78 and 2.64 along a; 7.93, 3.37 and 2.46 along b; 4.10, 2.68 and 2.63 along c. Over all directions they range from 2.15 to 7.93.", "Debye temperature: 377 K, from a mean speed of 3.04 km/s, which is over the single crystal's directions and weights the slowest waves most.", "Cahill's model gives 0.95 W/(m K) at 300 K for the conductivity that its lattice would have as a glass, which is roughly the least that it could have.", "In r²SCAN+D3 it is a metal, whose electrons carry and scatter heat, so Slack's estimate is left out.", "A strain moves atoms by up to 0.12 Å, so a constant may depend on the strain's size."]}, "run_times": {"this_calculation": ["r²SCAN+D3 relaxation in a fixed cell for the elastic constants, 19 runs (43 atoms, 294 k-points): from 8.6 min to 53 min (both of those: 10 steps) on 16 vCPUs, summing to 6.5 h.", "r²SCAN+D3 single point for the elastic constants (43 atoms, 294 k-points): 76 s on 16 vCPUs (AMD EPYC).", "Together these used 104 vCPU-hours."]}}